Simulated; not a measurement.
{"material": "amorphous Si₇₈Al₂₂ oxynitride with 68% N", "nominal_atomic_percent": {"Al": 9.13, "N": 39.79, "O": 18.72, "Si": 32.36}, "how_its_cells_were_made": "The learned potential PET-MAD-S 1.6 cooled 6 melts of about 100 atoms (starting temperature 3900 to 4300 K) at 85 to 94 K/ps, with its pressure corrected to DFT's, to 45% of their starting temperature, and then to 300 K in a few ps. VASP, in r²SCAN+rVV10 without spin, then relaxed each glass's atoms and volume at 0 K. Springs kept the hot anions from pairing. So fast a quench leaves more disorder than a real glass has, and the composition may really crystallise or unmix.", "cell": "Number 4 of 6. One cell's values scatter about the glass's.", "atoms_in_the_cell": {"Al": 9, "N": 39, "O": 19, "Si": 32}, "structure": {"method": "A learned potential's quench, last relaxed in r²SCAN+rVV10 by our DFT code.", "cubic_cell_side_angstrom": 10.508, "positions_angstrom": {"Al": [[0.58, 7.66, 1.45], [9.89, 9.48, 7.89], [6.6, 1.15, 3.08], [4.85, 4.84, 6.42], [7.7, 3.2, 5.06], [0.24, 4.29, 5.57], [7.28, 2.68, 0.23], [9.21, 2.51, 2.06], [9.18, 6.54, 9.17]], "N": [[3.82, 1.17, 9.21], [8.77, 10.37, 1.43], [5.44, 7.24, 4.07], [1.07, 5.3, 6.82], [9.43, 0.14, 9.3], [7.69, 5.59, 8.18], [2.34, 3.81, 8.96], [3.55, 5.54, 0.14], [7.86, 6.74, 5.65], [6.81, 1.03, 10.08], [9.8, 0.19, 6.43], [7.7, 1.47, 4.6], [5.01, 7.77, 1.3], [7.45, 9.51, 5.89], [10.5, 7.58, 10.2], [1.13, 4.39, 3.97], [2.98, 0.38, 1.8], [0.94, 4.51, 1.17], [1.29, 1.39, 10.28], [2.58, 7.75, 5.72], [0.11, 2.5, 8.1], [0.93, 9.54, 2.01], [2.73, 2.62, 3.43], [0.79, 2.47, 5.51], [4.84, 4.71, 8.25], [4.83, 9.44, 9.39], [0.06, 1.58, 2.87], [4.56, 9.33, 5.77], [9.32, 2.78, 0.15], [10.19, 6.58, 2.66], [3.39, 5.22, 2.55], [2.53, 6.72, 8.54], [10.24, 5.01, 9.14], [8.99, 4.09, 5.94], [9.17, 9.69, 3.79], [3.37, 2.89, 0.8], [6.39, 9.78, 2.85], [6.49, 4.6, 5.49], [2.09, 9.34, 9.87]], "O": [[7.46, 2.32, 1.98], [7.43, 5.64, 3.12], [0.81, 8.2, 7.71], [4.84, 6.56, 6.45], [3.71, 8.82, 3.31], [7.98, 7.79, 1.97], [2.59, 10.14, 7.35], [3.6, 4.42, 5.31], [8.86, 8.02, 7.88], [5.08, 1.84, 2.82], [5.93, 6.71, 9.71], [2.29, 7.43, 1.54], [8.77, 5.56, 0.63], [7.25, 8.91, 10.25], [5.86, 0.58, 7.53], [2.11, 10.23, 4.58], [6.28, 8.34, 7.55], [6.56, 4.12, 10.21], [9.39, 4.1, 2.74]], "Si": [[10.23, 1.66, 9.59], [5.94, 9.71, 6.68], [8.07, 10.34, 10.34], [2.93, 4.3, 3.89], [5.26, 8.49, 2.83], [5.48, 0.56, 9.15], [5.73, 8.21, 10.24], [3.64, 1.91, 2.18], [6.71, 6.14, 4.49], [2.74, 2.34, 9.82], [1.12, 2.47, 3.87], [8.55, 0.05, 5.17], [7.66, 8.02, 6.73], [4.35, 7.62, 5.4], [0.26, 5.0, 2.67], [3.69, 6.63, 1.43], [1.76, 10.47, 0.63], [0.02, 1.65, 6.67], [1.4, 7.85, 9.32], [3.4, 5.26, 9.01], [6.26, 5.24, 9.08], [10.09, 10.49, 2.59], [0.84, 4.21, 8.2], [7.9, 5.24, 6.55], [7.98, 9.29, 2.57], [2.86, 9.48, 5.88], [2.47, 9.8, 3.01], [2.71, 4.43, 1.11], [10.0, 4.43, 0.16], [1.77, 6.87, 6.99], [8.58, 6.29, 2.15], [3.29, 10.04, 8.88]]}}, "density": {"method": "The volume that VASP's r²SCAN+rVV10 gave after the learned potential's quench.", "known_error": "It was 4% from the measured density (root mean square) in 45 oxide glasses and dense films.", "g_per_cm3": 2.85}, "thermal_conductivity": {"method": "Calculated by the harmonic theory of Allen and Feldman, in r²SCAN+rVV10 without spin, by our plane-wave PAW DFT code. That relaxed the cell's atoms again at its volume, to 0.003 eV/Å, and found its force constants by perturbation theory, at 500 eV and Γ. They were interpolated to 4×4×4 wavevectors, with the long-ranged forces of the Born charges. A mode's diffusivity sums its couplings to the others by the heat flux, and we gave that sum's delta function a Gaussian's standard deviation of 1.7 meV, which is four spacings of the lower half of the modes. The modes have Bose–Einstein statistics, and the structure is frozen at every temperature. Anharmonicity, the long free paths of sound waves, any electrons' heat and a film's interfaces are left out.", "known_error": "It usually reads low, and it failed its check on films. For about 55 bulk oxide glasses at room temperature, it gave a median 0.8 of the measured value, and 0.65 to 1.1 for eight in ten. About a quarter of those were measured as diffusivities, which we multiplied by our own heat capacities. For 19 oxide and nitride films the median was 0.8 too, but that range was 0.5 to 1.6, and it predicted the changes between one laboratory's films no better than assuming none. In–Zn and In–Ga–Zn oxides read 0.45 to 0.75, and no oxide of Hf or Zr could be checked. Other temperatures are nearly unchecked, and the cold values can be much lower still, as Si₃N₄'s was at 100 K.", "cautions": ["Some of these results are doubtful; see the notes after them."], "at_300_k_w_per_m_k": 1.27, "along_x_y_and_z_at_300_k_w_per_m_k": [1.2, 1.3, 1.3], "by_temperature_w_per_m_k": {"100 K": 0.482, "150 K": 0.769, "200 K": 0.986, "250 K": 1.15, "300 K": 1.27, "400 K": 1.43, "500 K": 1.53, "600 K": 1.59}, "notes_on_the_results": {"cautions": ["In this cell, halving or doubling the Gaussian changes the value at 100 K by 12%."]}}, "dielectric_response": {"method": "Perturbation theory in r²SCAN+rVV10 by our DFT code, on a shifted 2×2×2 mesh, with the ions' part from the harmonic modes at Γ. One soft mode can dominate that part in a cell.", "known_error": "These weren't themselves checked against measurements. In 356 oxide cells both constants were a median 2% above those of a method in VASP, whose static constant erred by about 25% against measured oxides. That one was 1.6 to 1.8 times too high for five of nine films with much La or Zr, and only 0.4 to 0.6 of the four highest measured constants, those of Nb₂O₅, SrTa₂O₆, LaLuO₃ and a bismuth borate.", "electronic_dielectric_constant": 3.46, "static_dielectric_constant": 7.46, "mean_born_charges_e": {"Al": 2.76, "N": -2.29, "O": -1.97, "Si": 3.18}}, "run_times": ["r²SCAN+rVV10 relaxation, perturbation theory with a field and Allen–Feldman sums in our DFT code (99 atoms): 313 s on 16 vCPUs (AMD EPYC)."]}